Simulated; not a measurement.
{"material": "amorphous SiO₂/largely crystalline HfO₂ with an oxide layer of Pr, at 3.6×10¹⁴ cations/cm²", "family": "thinner and thicker dipole layers between amorphous silica and largely crystalline hafnia", "design": {"dopant": "Pr", "codopant": null, "share": 50, "cations": 4}, "added_cations_1e14_per_cm2": {"Pr": 3.63}, "method": "Learned potentials made this structure. NEP89 quenched the two films, and PET-MAD relaxed them, and then, with every mass set to 25 u, melted the middle of the stack at 5000 K, held it at 3200 K for 4.5 ps, cooled it to 1400 K in 9 ps and then to 100 K, and relaxed it. r²SCAN in our DFT code at 500 eV (PAW, Γ point, dipole correction) then relaxed it for up to 12 steps, towards 0.12 eV/Å. Atoms tagged 0 stayed where the potentials put them, and those tagged 2 moved as one body. The undoped stacks' and crystalline oxides' values were calculated beforehand in our DFT code, with the same PAW files. A threshold shift is the vacuum step of a blank, which is the same stack with a layer of HfO₂, less this stack's. The learned potential is poor for open 4f shells, so it melted La in place of Pr, and only the DFT relaxation tells the two apart. There Pr is trivalent, with its 4f electrons held in the core, so their levels are left out of the gap. The blank's layer has as many cations as this one. What HSE06 adds to the blank is taken from a blank with eight. No cell was tested for whether bonds still join the silica to the hafnia.", "check_against_measurements": "At this dose the method failed its check. With La, Al and Y, mean shifts from the blank were 0.165 V off, where predicting no shift gives 0.166, though the three came out in the measured order. From the stack with no layer, which wasn't the check's zero, they were 0.05 V off. The measured values were interpolated or scaled from other doses, and the other elements and quantities are unchecked at this one. No measured shift was compared for Pr.", "limits": "There is no silicon channel, gate metal or fixed charge, and the layer was put at the interface by hand. The potentials have no explicit long-range electrostatics. PET-MAD's energies favour large dipoles more than r²SCAN's do, so it probably exaggerates differences between layers. The slab's free faces can set its gap. The melt's height is fixed by an assumed volume for each oxide, which the added thickness mostly repeats.", "note": "This is one small glass. Its step scatters from glass to glass by 0.6 to 1.2 V, depending on the layer, so only the mean of many is a prediction. A state's shares are as our DFT code divides it among the atoms, and another division would give other shares.", "caution": "Some of these results are doubtful; see the notes after them.", "zero_of_the_shifts": "The blank only adds HfO₂ to HfO₂, which should shift nothing, yet its vacuum step lies 0.21 ± 0.05 V from that of the stack with no layer, for an unknown cause. So the zero of these shifts is unsure by about that much, and those from the blank were mostly more negative than the measured ones.", "threshold_shift_of_all_cells_V": {"mean": -0.309, "standard_error": 0.072, "cells": 127, "mean_from_the_stack_with_no_layer": -0.095}, "r2SCAN": {"vacuum_step_hafnia_less_silica_eV": -0.998, "slab_gap_eV": 4.077, "highest_filled_state_shares": {"Si": 0.0, "O": 0.95, "Hf": 0.05, "Pr": 0.0}, "lowest_empty_state_shares": {"Si": 0.03, "O": 0.52, "Hf": 0.21, "Pr": 0.24}, "threshold_shift_V": -0.974, "largest_force_left_eV_per_angstrom": 0.064, "dopants": {"Pr": {"effective_coordination_number": 5.73, "oxygen_bond_angstrom": 2.388, "share_of_its_oxygens_on_Si": 0.45, "share_of_its_oxygens_on_Hf": 0.65}}, "Si_O_Si_bridges": 43, "oxygens_on_one_Si": 10, "O_O_bonds": 0}, "structure_from_the_learned_potentials": {"cell_angstrom": [10.5, 10.5, 28.0], "elements": "Si O O O O O Si Si Si O O Si O O O O Si O Si O O Si Si O O O Si O O Si O O Si Si O Si O Si O O Si Si Si O O O O O Si O O O O O O O O O Si O O O Si O Si O Si O O O Si O Hf Hf Hf O O O O O O O O O O O O Hf Hf Hf O O Hf Hf Hf O Hf Hf O Hf Hf O O O O O Hf O O O Hf Hf O Hf O O O Hf O Hf O O O O O O O O Hf O O O O O O Hf Hf Hf O Hf O O O O O O Pr O O O O Pr Pr Pr", "tags": "1110001011101001010110000001010001111000110010010101001010110110100101012222112221122111111211222121212111221111211122122111122222122121222111221111111111", "positions_angstrom": [[9.847, 4.926, 11.287], [8.913, 5.216, 10.014], [5.157, 9.357, 10.324], [1.648, 9.165, 5.731], [3.771, 7.743, 5.353], [7.476, 1.032, 5.994], [2.752, 0.693, 11.932], [8.667, 5.42, 8.407], [9.506, 4.121, 14.206], [6.639, 5.142, 15.171], [5.226, 3.632, 11.277], [5.131, 8.196, 6.14], [9.081, 1.739, 12.215], [7.151, 5.95, 8.287], [3.136, 3.356, 7.296], [9.467, 5.368, 15.283], [9.757, 3.975, 6.385], [0.247, 3.537, 11.095], [4.71, 3.02, 7.268], [3.496, 1.723, 10.885], [2.124, 4.312, 9.455], [0.182, 9.459, 6.347], [2.316, 7.725, 6.049], [6.136, 0.165, 8.016], [9.752, 8.157, 6.01], [8.655, 4.036, 7.573], [6.038, 0.501, 6.456], [4.799, 5.725, 12.784], [9.465, 2.635, 5.58], [1.615, 4.462, 10.982], [4.958, 1.707, 6.33], [1.26, 6.576, 5.63], [10.224, 6.617, 6.195], [3.879, 8.671, 11.045], [3.426, 0.623, 13.389], [4.935, 2.343, 10.352], [0.368, 3.327, 14.144], [5.891, 5.716, 7.298], [1.317, 1.88, 8.598], [0.708, 3.971, 7.102], [6.279, 10.349, 9.656], [4.337, 4.205, 12.505], [0.189, 0.71, 8.757], [9.818, 6.382, 7.766], [7.96, 7.67, 12.025], [0.458, 9.828, 7.923], [9.933, 0.17, 5.631], [6.083, 1.224, 10.504], [9.016, 1.282, 6.347], [1.188, 1.023, 12.373], [6.062, 6.858, 6.124], [10.423, 0.365, 10.249], [9.345, 1.273, 7.968], [4.539, 5.926, 8.19], [3.494, 7.466, 10.048], [2.402, 7.455, 7.659], [9.527, 9.783, 12.337], [9.585, 5.311, 5.456], [4.337, 6.95, 13.73], [2.768, 4.211, 12.07], [4.741, 8.423, 7.711], [2.702, 9.773, 11.149], [10.198, 0.685, 11.777], [5.104, 2.772, 8.813], [8.017, 9.239, 11.818], [5.697, 9.625, 5.634], [1.774, 3.389, 8.167], [0.742, 5.839, 11.268], [5.662, 4.224, 6.698], [4.641, 3.336, 13.824], [3.788, 7.325, 8.466], [7.67, 9.739, 10.278], [4.394, 4.648, 22.207], [7.894, 9.901, 22.225], [6.143, 1.984, 21.11], [7.894, 0.869, 20.833], [6.176, 10.051, 18.795], [0.408, 2.548, 16.82], [6.145, 8.606, 22.594], [4.395, 3.395, 20.622], [7.897, 8.65, 20.64], [7.869, 10.22, 16.923], [5.07, 2.758, 16.708], [6.141, 5.796, 22.64], [6.14, 0.55, 22.646], [9.126, 4.967, 12.758], [6.1, 2.189, 19.008], [2.608, 6.682, 16.903], [6.265, 0.954, 17.333], [4.307, 9.167, 18.552], [6.239, 7.56, 18.976], [4.394, 0.868, 20.825], [9.872, 6.364, 17.21], [0.773, 3.557, 18.443], [4.393, 9.902, 22.222], [0.893, 0.869, 20.826], [0.893, 4.65, 22.213], [7.864, 3.526, 18.594], [4.396, 8.648, 20.639], [6.16, 3.262, 15.109], [7.892, 4.648, 22.211], [3.188, 6.664, 14.814], [2.644, 0.552, 22.643], [3.872, 5.207, 17.49], [7.833, 2.385, 16.957], [2.586, 7.533, 18.871], [2.645, 7.238, 21.12], [9.64, 3.356, 22.586], [9.626, 2.21, 18.991], [6.29, 4.703, 18.501], [4.482, 3.593, 18.475], [1.015, 9.116, 18.486], [9.647, 8.608, 22.596], [7.922, 8.799, 18.497], [9.619, 7.441, 18.946], [1.188, 5.247, 17.416], [7.894, 6.124, 20.827], [9.643, 1.987, 21.114], [0.834, 7.752, 16.837], [9.645, 7.239, 21.121], [2.645, 5.797, 22.64], [2.669, 10.151, 18.887], [9.633, 9.993, 18.763], [8.147, 7.449, 16.754], [2.632, 2.791, 18.825], [2.645, 3.357, 22.578], [0.889, 3.396, 20.628], [9.645, 0.552, 22.647], [2.644, 1.985, 21.109], [7.893, 3.396, 20.625], [4.618, 0.01, 16.739], [9.643, 5.797, 22.64], [0.895, 6.121, 20.826], [9.388, 4.756, 18.338], [0.894, 8.647, 20.639], [9.618, 0.89, 17.248], [0.894, 9.903, 22.221], [6.144, 7.239, 21.119], [6.142, 3.354, 22.58], [8.25, 1.045, 13.896], [4.181, 8.0, 16.909], [8.167, 3.12, 14.31], [4.395, 6.121, 20.822], [2.644, 8.609, 22.593], [7.119, 9.981, 13.013], [6.475, 1.194, 14.952], [5.914, 6.427, 16.998], [4.061, 8.17, 12.599], [9.737, 0.741, 15.065], [5.65, 7.591, 14.48], [0.871, 10.479, 16.934], [1.479, 1.597, 15.065], [7.896, 6.867, 14.117], [5.008, 9.905, 14.551]]}, "structure_after_r2SCAN": {"cell_angstrom": [10.5, 10.5, 28.0], "elements": "Si O O O O O Si Si Si O O Si O O O O Si O Si O O Si Si O O O Si O O Si O O Si Si O Si O Si O O Si Si Si O O O O O Si O O O O O O O O O Si O O O Si O Si O Si O O O Si O Hf Hf Hf O O O O O O O O O O O O Hf Hf Hf O O Hf Hf Hf O Hf Hf O Hf Hf O O O O O Hf O O O Hf Hf O Hf O O O Hf O Hf O O O O O O O O Hf O O O O O O Hf Hf Hf O Hf O O O O O O Pr O O O O Pr Pr Pr", "tags": "1110001011101001010110000001010001111000110010010101001010110110100101012222112221122111111211222121212111221111211122122111122222122121222111221111111111", "positions_angstrom": [[9.911, 5.086, 11.235], [8.915, 5.253, 9.998], [5.216, 9.411, 10.277], [1.648, 9.165, 5.731], [3.771, 7.743, 5.353], [7.476, 1.032, 5.994], [2.768, 0.811, 11.894], [8.667, 5.42, 8.407], [9.607, 4.35, 14.11], [6.732, 5.411, 15.035], [5.288, 3.776, 11.194], [5.131, 8.196, 6.14], [9.083, 1.855, 12.037], [7.151, 5.95, 8.287], [3.136, 3.356, 7.296], [9.557, 5.597, 15.185], [9.757, 3.975, 6.385], [0.307, 3.693, 11.099], [4.71, 3.02, 7.268], [3.504, 1.886, 10.905], [2.151, 4.354, 9.408], [0.182, 9.459, 6.347], [2.316, 7.725, 6.049], [6.136, 0.165, 8.016], [9.752, 8.157, 6.01], [8.655, 4.036, 7.573], [6.038, 0.501, 6.456], [4.913, 5.946, 12.614], [9.465, 2.635, 5.58], [1.665, 4.615, 10.925], [4.958, 1.707, 6.33], [1.26, 6.576, 5.63], [10.224, 6.617, 6.195], [3.908, 8.794, 10.982], [3.418, 0.748, 13.365], [4.96, 2.437, 10.364], [0.477, 3.59, 13.979], [5.891, 5.716, 7.298], [1.317, 1.88, 8.598], [0.708, 3.971, 7.102], [6.313, 10.439, 9.652], [4.418, 4.424, 12.4], [0.189, 0.71, 8.757], [9.818, 6.382, 7.766], [8.016, 7.806, 11.895], [0.458, 9.828, 7.923], [9.933, 0.17, 5.631], [6.076, 1.291, 10.536], [9.016, 1.282, 6.347], [1.206, 1.155, 12.322], [6.062, 6.858, 6.124], [10.484, 0.327, 10.243], [9.345, 1.273, 7.968], [4.539, 5.926, 8.19], [3.505, 7.547, 10.041], [2.402, 7.455, 7.659], [9.556, 9.914, 12.368], [9.585, 5.311, 5.456], [4.458, 7.141, 13.602], [2.847, 4.445, 11.989], [4.741, 8.423, 7.711], [2.748, 9.92, 11.061], [10.222, 0.782, 11.733], [5.104, 2.772, 8.813], [8.06, 9.375, 11.777], [5.697, 9.625, 5.634], [1.774, 3.389, 8.167], [0.792, 6.005, 11.121], [5.662, 4.224, 6.698], [4.71, 3.584, 13.732], [3.788, 7.325, 8.466], [7.738, 9.9, 10.242], [4.48, 5.055, 21.993], [7.98, 10.308, 22.011], [6.229, 2.391, 20.896], [7.98, 1.276, 20.618], [6.263, 10.428, 18.632], [0.499, 2.88, 16.63], [6.231, 9.013, 22.38], [4.481, 3.802, 20.408], [7.983, 9.057, 20.425], [7.934, 10.567, 16.727], [5.136, 3.084, 16.542], [6.227, 6.202, 22.425], [6.226, 0.956, 22.432], [9.208, 5.227, 12.695], [6.204, 2.575, 18.81], [2.692, 7.023, 16.7], [6.331, 1.303, 17.167], [4.38, 9.532, 18.332], [6.32, 7.946, 18.743], [4.48, 1.275, 20.611], [9.965, 6.71, 17.034], [0.856, 3.912, 18.229], [4.479, 10.309, 22.008], [0.979, 1.276, 20.611], [0.979, 5.056, 21.998], [7.953, 3.9, 18.384], [4.482, 9.054, 20.424], [6.272, 3.539, 14.976], [7.978, 5.055, 21.996], [3.302, 6.831, 14.664], [2.73, 0.959, 22.429], [3.962, 5.592, 17.328], [7.892, 2.742, 16.74], [2.694, 7.92, 18.649], [2.731, 7.645, 20.905], [9.726, 3.763, 22.371], [9.696, 2.583, 18.777], [6.388, 5.074, 18.271], [4.573, 3.969, 18.276], [1.097, 9.48, 18.274], [9.733, 9.015, 22.381], [7.997, 9.163, 18.285], [9.706, 7.826, 18.731], [1.277, 5.6, 17.21], [7.98, 6.53, 20.613], [9.729, 2.394, 20.9], [0.925, 8.101, 16.626], [9.731, 7.646, 20.906], [2.731, 6.204, 22.426], [2.744, 10.513, 18.679], [9.718, 10.368, 18.551], [8.228, 7.771, 16.511], [2.722, 3.171, 18.624], [2.731, 3.763, 22.363], [0.975, 3.803, 20.414], [9.731, 0.958, 22.432], [2.73, 2.392, 20.894], [7.979, 3.803, 20.411], [4.672, 0.371, 16.606], [9.729, 6.203, 22.426], [0.981, 6.528, 20.612], [9.491, 5.126, 18.175], [0.98, 9.054, 20.424], [9.696, 1.253, 17.053], [0.98, 10.31, 22.007], [6.23, 7.646, 20.904], [6.228, 3.761, 22.365], [8.272, 1.266, 13.769], [4.26, 8.383, 16.636], [8.266, 3.345, 14.151], [4.481, 6.528, 20.607], [2.73, 9.016, 22.378], [7.151, 10.111, 12.964], [6.496, 1.452, 14.783], [5.97, 6.78, 16.794], [4.103, 8.382, 12.549], [9.79, 1.017, 14.891], [5.761, 7.794, 14.355], [0.959, 10.826, 16.717], [1.551, 1.799, 14.882], [8.024, 7.081, 14.028], [5.078, 10.091, 14.474]]}, "notes_on_the_results": {"known_limit": "Where our DFT code holds a lanthanide's 4f shell in the core, it uses pslibrary's PAW files with an added f projector. That projector was set by agreement with VASP, so a repeat in VASP isn't wholly independent. "}, "run_times": ["melt and quench of 2 cells with the learned potential PET-MAD, 64 runs (154 atoms): 2,975 to 7,373 s each on 4 vCPUs (AMD EPYC, Intel Xeon).", "r²SCAN relaxation in our DFT code, 128 runs (154 atoms): 126 to 710 s each on 16 vCPUs (AMD EPYC, Intel Xeon).", "HSE06 single point in our DFT code, 4 runs (154 atoms): 412 to 942 s each on 16 vCPUs (AMD EPYC, Intel Xeon)."]}